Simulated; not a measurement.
{"formula": "KPrGeS4", "space_group": "P2_1", "property": "band gap", "method": {"name": "HSE06, without phonons or spin–orbit coupling", "program": "our DFT code", "known_error": "In our tests on six semiconductors with 4f electrons in the core, HSE06's gap was narrower than the measured one, mostly an edge of absorption, by 0.35 eV on average and by up to 0.6."}, "notes": ["HSE06's band edges were sought on its k-mesh, at points where the ground state's bands lie at or near their edges, and where its own levels pointed to a narrower gap. So a place that symmetry doesn't fix is usually taken from those bands, and is only rough.", "Real 4f levels can lie within the gap, and absorb light below it.", "Coordinates of k are in the reciprocal axes of the conventional cell.", "The remaining notes are on the crystal's structure and ground state.", "Pr is calculated as trivalent, with its 4f electrons held in the core, so their moment and levels are left out. Its PAW file is pslibrary's, regenerated with an added f projector that was set by agreement with VASP."], "values": {"band_gap_eV": 3.3, "gap_type": "indirect", "valence_top_at": "Γ", "conduction_bottom_at": "zone-boundary point k = (0.5, 0, 0)", "least_direct_gap_eV": 3.46, "least_direct_gap_at": "near k = (0.09, 0, −0.13)"}, "structure": {"cell": {"a": 6.621, "b": 6.707, "c": 8.585, "beta": 107.71}, "sites": [["K", "2a", 0.231, 0, 0.4346], ["Pr", "2a", 0.2703, 0.9874, 0.9466], ["Ge", "2a", 0.2817, 0.5156, 0.1864], ["S", "2a", 0.0861, 0.5624, 0.9284], ["S", "2a", 0.084, 0.5185, 0.3481], ["S", "2a", 0.4778, 0.2562, 0.7672], ["S", "2a", 0.4839, 0.2469, 0.2187]], "relaxed_in": "r²SCAN+rVV10", "starting_structure": "a calculated one from the Open Quantum Materials Database"}, "ground_state": {"method": "r²SCAN+rVV10", "program": "our DFT code", "energy_above_hull_meV_per_atom": 0, "band_gap_eV": 2.68, "magnetic_order_without_4f_moments": "none"}, "run_times": {"this_property": ["Our DFT code, HSE06 single point with band energies (14 atoms, 24 k-points, bands at 9 k-points): 4.0 min on 16 vCPUs (Intel Xeon)."]}}